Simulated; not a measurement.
{"formula": "CuS2O5", "space_group": "C2/c", "property": "infrared spectrum", "method": {"name": "r²SCAN+rVV10, from the harmonic vibrations at Γ and the Born charges, with those charges from Berry phases, and with the electronic permittivity in HSE06", "program": "dft", "known_error": "In our tests of r²SCAN on 200 measured infrared and Raman lines of 41 crystals, half of the frequencies were within 1.6% and nine in ten within 7%, soft ones worst, but no intensity was compared with a measurement; none of those tests was on a magnet."}, "notes": ["In our tests HSE06's electronic permittivity was 5% below the measured one in MnO, and 7 to 25% below PBEsol+U's in four oxides.", "By symmetry, the optical modes are 10Ag + 11Bg, seen in Raman spectra alone; and 12Au + 12Bu, seen in infrared spectra alone.", "Only a few kinds of bond are examined in naming a mode's motion, so it may also stretch others.", "The lines are at their harmonic, transverse frequencies. Stability away from Γ wasn't calculated. Intensities are areas, averaged over directions and for a mole of the formula as it's written. A relative one has the largest as 100, and is null where symmetry forbids the line. Brackets give the direction of the field that is absorbed. Only the main shares of the kinetic energy are given.", "The remaining notes are on the crystal's structure and ground state.", "r²SCAN binds monovalent Cu in oxides too weakly against divalent Cu and the metal, by about 0.1 eV for each Cu atom in our test against measurement. So it makes Cu₂O unstable against CuO and Cu, though the real one is stable.", "Without a U, the gap in r²SCAN+rVV10 of a compound with moments on an open d shell can be several times too narrow.", "r²SCAN+rVV10 can choose the wrong magnetic order, or give one to a crystal that really has none."], "structure": {"cell": {"a": 12.43, "b": 4.637, "c": 8.043, "beta": 111.8}, "sites": [["Cu", "4a", 0, 0, 0], ["S", "8f", 0.1296, 0.4165, 0.3261], ["O", "4e", 0, 0.5991, 0.25], ["O", "8f", 0.1211, 0.2383, 0.4763], ["O", "8f", 0.1217, 0.2245, 0.1729]], "relaxed_in": "r²SCAN+rVV10", "starting_structure": "a calculated one from the Open Quantum Materials Database"}, "values": {"infrared_active_lines": 24, "strongest_line_cm-1": 1035, "its_intensity_km_per_mol": 2071, "total_intensity_km_per_mol": 4117, "highest_polar_longitudinal_frequency_cm-1": 1186, "lines": [{"frequency_cm-1": 45, "symmetry": "Bu (⊥ b)", "relative_intensity": 0, "raman_active": false, "kinetic_energy": "Cu 54%, O 39%"}, {"frequency_cm-1": 49, "symmetry": "Ag", "relative_intensity": null, "raman_active": true, "kinetic_energy": "O 89%", "motion": "bends S₂O₅ groups"}, {"frequency_cm-1": 80, "symmetry": "Au (∥ b)", "relative_intensity": 0, "raman_active": false, "kinetic_energy": "Cu 56%, O 31%"}, {"frequency_cm-1": 98, "symmetry": "Bg", "relative_intensity": null, "raman_active": true, "kinetic_energy": "S 56%, O 44%", "motion": "shifts S₂O₅ groups"}, {"frequency_cm-1": 116, "symmetry": "Au (∥ b)", "relative_intensity": 2, "raman_active": false, "kinetic_energy": "Cu 89%"}, {"frequency_cm-1": 141, "symmetry": "Bu (⊥ b)", "relative_intensity": 0, "raman_active": false, "kinetic_energy": "S 50%, O 26%, Cu 24%", "motion": "turns S₂O₅ groups"}, {"frequency_cm-1": 149, "symmetry": "Bg", "relative_intensity": null, "raman_active": true, "kinetic_energy": "O 74%, S 26%", "motion": "shifts S₂O₅ groups"}, {"frequency_cm-1": 152, "symmetry": "Au (∥ b)", "relative_intensity": 0, "raman_active": false, "kinetic_energy": "O 82%", "motion": "bends S₂O₅ groups"}, {"frequency_cm-1": 159, "symmetry": "Bu (⊥ b)", "relative_intensity": 2, "raman_active": false, "kinetic_energy": "O 60%, Cu 38%"}, {"frequency_cm-1": 172, "symmetry": "Bg", "relative_intensity": null, "raman_active": true, "kinetic_energy": "O 91%", "motion": "turns S₂O₅ groups"}, {"frequency_cm-1": 180, "symmetry": "Ag", "relative_intensity": null, "raman_active": true, "kinetic_energy": "O 64%, S 36%", "motion": "shifts S₂O₅ groups"}, {"frequency_cm-1": 205, "symmetry": "Bu (⊥ b)", "relative_intensity": 3, "raman_active": false, "kinetic_energy": "O 54%, Cu 45%"}, {"frequency_cm-1": 212, "symmetry": "Au (∥ b)", "relative_intensity": 1, "raman_active": false, "kinetic_energy": "O 47%, Cu 43%"}, {"frequency_cm-1": 216, "symmetry": "Bg", "relative_intensity": null, "raman_active": true, "kinetic_energy": "O 55%, S 45%"}, {"frequency_cm-1": 253, "symmetry": "Ag", "relative_intensity": null, "raman_active": true, "kinetic_energy": "O 54%, S 46%", "motion": "bends S₂O₅ groups"}, {"frequency_cm-1": 312, "symmetry": "Ag", "relative_intensity": null, "raman_active": true, "kinetic_energy": "O 97%", "motion": "bends S₂O₅ groups"}, {"frequency_cm-1": 318, "symmetry": "Bu (⊥ b)", "relative_intensity": 11, "raman_active": false, "kinetic_energy": "O 51%, S 34%, Cu 15%"}, {"frequency_cm-1": 333, "symmetry": "Au (∥ b)", "relative_intensity": 0, "raman_active": false, "kinetic_energy": "O 69%, S 29%", "motion": "bends S₂O₅ groups"}, {"frequency_cm-1": 354, "symmetry": "Bg", "relative_intensity": null, "raman_active": true, "kinetic_energy": "O 94%", "motion": "stretches S–O antisymmetrically"}, {"frequency_cm-1": 354, "symmetry": "Ag", "relative_intensity": null, "raman_active": true, "kinetic_energy": "O 65%, S 35%", "motion": "bends S₂O₅ groups"}, {"frequency_cm-1": 368, "symmetry": "Bu (⊥ b)", "relative_intensity": 10, "raman_active": false, "kinetic_energy": "O 76%, S 16%"}, {"frequency_cm-1": 370, "symmetry": "Bg", "relative_intensity": null, "raman_active": true, "kinetic_energy": "O 81%, S 19%", "motion": "bends S₂O₅ groups"}, {"frequency_cm-1": 386, "symmetry": "Au (∥ b)", "relative_intensity": 4, "raman_active": false, "kinetic_energy": "O 44%, Cu 34%, S 22%", "motion": "stretches Cu–O"}, {"frequency_cm-1": 403, "symmetry": "Bu (⊥ b)", "relative_intensity": 2, "raman_active": false, "kinetic_energy": "O 54%, Cu 32%", "motion": "bends S₂O₅ groups"}, {"frequency_cm-1": 422, "symmetry": "Bg", "relative_intensity": null, "raman_active": true, "kinetic_energy": "O 61%, S 39%", "motion": "bends S₂O₅ groups"}, {"frequency_cm-1": 426, "symmetry": "Au (∥ b)", "relative_intensity": 0, "raman_active": false, "kinetic_energy": "O 56%, Cu 38%", "motion": "stretches Cu–O"}, {"frequency_cm-1": 447, "symmetry": "Bu (⊥ b)", "relative_intensity": 11, "raman_active": false, "kinetic_energy": "O 59%, S 21%, Cu 20%", "motion": "bends S₂O₅ groups"}, {"frequency_cm-1": 462, "symmetry": "Au (∥ b)", "relative_intensity": 0, "raman_active": false, "kinetic_energy": "O 88%", "motion": "bends S₂O₅ groups"}, {"frequency_cm-1": 463, "symmetry": "Ag", "relative_intensity": null, "raman_active": true, "kinetic_energy": "O 93%", "motion": "bends S₂O₅ groups"}, {"frequency_cm-1": 475, "symmetry": "Bu (⊥ b)", "relative_intensity": 4, "raman_active": false, "kinetic_energy": "O 94%", "motion": "bends S₂O₅ groups"}, {"frequency_cm-1": 491, "symmetry": "Bg", "relative_intensity": null, "raman_active": true, "kinetic_energy": "O 95%", "motion": "bends S₂O₅ groups"}, {"frequency_cm-1": 518, "symmetry": "Au (∥ b)", "relative_intensity": 6, "raman_active": false, "kinetic_energy": "S 58%, O 40%", "motion": "stretches S–O symmetrically"}, {"frequency_cm-1": 526, "symmetry": "Bg", "relative_intensity": null, "raman_active": true, "kinetic_energy": "O 70%, S 30%", "motion": "bends S₂O₅ groups"}, {"frequency_cm-1": 526, "symmetry": "Ag", "relative_intensity": null, "raman_active": true, "kinetic_energy": "S 57%, O 43%", "motion": "stretches S–O symmetrically"}, {"frequency_cm-1": 541, "symmetry": "Bu (⊥ b)", "relative_intensity": 6, "raman_active": false, "kinetic_energy": "O 74%, S 24%", "motion": "bends S₂O₅ groups"}, {"frequency_cm-1": 651, "symmetry": "Ag", "relative_intensity": null, "raman_active": true, "kinetic_energy": "O 60%, S 40%", "motion": "bends S₂O₅ groups"}, {"frequency_cm-1": 655, "symmetry": "Au (∥ b)", "relative_intensity": 0, "raman_active": false, "kinetic_energy": "O 62%, S 38%", "motion": "bends S₂O₅ groups"}, {"frequency_cm-1": 998, "symmetry": "Bg", "relative_intensity": null, "raman_active": true, "kinetic_energy": "O 75%, S 25%", "motion": "stretches S–O symmetrically"}, {"frequency_cm-1": 1013, "symmetry": "Ag", "relative_intensity": null, "raman_active": true, "kinetic_energy": "O 63%, S 37%", "motion": "stretches S–O"}, {"frequency_cm-1": 1015, "symmetry": "Bu (⊥ b)", "relative_intensity": 23, "raman_active": false, "kinetic_energy": "O 74%, S 26%", "motion": "stretches S–O"}, {"frequency_cm-1": 1035, "symmetry": "Bu (⊥ b)", "relative_intensity": 100, "raman_active": false, "kinetic_energy": "O 63%, S 37%", "motion": "stretches S–O antisymmetrically"}, {"frequency_cm-1": 1039, "symmetry": "Ag", "relative_intensity": null, "raman_active": true, "kinetic_energy": "O 72%, S 28%", "motion": "stretches S–O"}, {"frequency_cm-1": 1045, "symmetry": "Au (∥ b)", "relative_intensity": 12, "raman_active": false, "kinetic_energy": "O 73%, S 26%", "motion": "stretches S–O symmetrically"}, {"frequency_cm-1": 1073, "symmetry": "Au (∥ b)", "relative_intensity": 1, "raman_active": false, "kinetic_energy": "O 61%, S 39%", "motion": "stretches S–O antisymmetrically"}, {"frequency_cm-1": 1112, "symmetry": "Bg", "relative_intensity": null, "raman_active": true, "kinetic_energy": "O 61%, S 39%", "motion": "stretches S–O antisymmetrically"}]}, "ground_state": {"method": "r²SCAN+rVV10", "program": "dft", "energy_above_hull_meV_per_atom": 101, "magnetic_order": "antiferromagnetic"}, "notes_on_the_results": {"notes": ["The Born charges, as means over directions and each element's atoms, are 1.91 for Cu, 2.34 for S and −1.32 for O. A line's dipole needn't follow from the mean Born charges, since their principal values run from 1.27 to 2.82 for Cu, from 0.45 to 3.85 for S and from −2.73 to −0.41 for O."]}, "run_times": {"this_property": ["r²SCAN+rVV10 finite-difference Γ-point phonons with their ground state (32 atoms, 60 k-points, spin-polarised): 11 min on 16 vCPUs (AMD EPYC).", "r²SCAN+rVV10 single point with Berry-phase polarisation, 25 runs (32 atoms, 120 k-points, spin-polarised): 22 s to 2.5 min each on 16 vCPUs, summing to 33 min.", "HSE06 single point (32 atoms, 18 k-points, spin-polarised): 36 s on 16 vCPUs (AMD EPYC).", "HSE06 DFPT permittivity and Born charges with their ground state (32 atoms, 18 k-points, further k-points of its own for the field's response, spin-polarised): 4.9 min on 32 vCPUs (AMD EPYC).", "Together these used 15 vCPU-hours."]}}